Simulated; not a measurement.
{"formula": "Ag3HfF7", "space_group": "Cm", "property": "effective masses", "method": {"name": "r²SCAN without spin–orbit coupling or phonons, as the bare bands' conductivity masses, averaged over each edge's carriers at 300 K", "program": "The DFT code and BoltzTraP2 26.3.1", "known_error": "We have no test on bands as narrow as its holes', whose masses depend strongly on the functional, and whose real carriers often hop as small polarons, while in our tests the electrons' masses of 12 semiconductors were 8% off HSE06's."}, "notes": ["A carrier's mass is the harmonic mean over directions.", "The distance to the next band is the least at one k-point, among the states within 0.1 eV of the edge.", "Values are capped at 50 mₑ. A heavier mass is only rough, and the interpolation's noise can make it far too light.", "Coordinates of k are in the reciprocal axes of the conventional cell.", "The remaining notes are on the crystal's structure and ground state.", "r²SCAN puts Cu's and Ag's filled d levels too high, so such a compound's gap is typically 1 to 2 eV too narrow, and can close."], "values": {"electron_mass_mₑ": 0.67, "electron_masses_by_direction_mₑ": {"at 4° from the normal to the bc plane": 0.56, "along b": 0.7, "at 4° from c": 0.78}, "electron_density_of_states_mass_mₑ": 0.66, "effective_density_of_conduction_states_at_300_K_per_cm3": 1.4e+19, "conduction_bottom_at": "Γ", "distance_to_the_next_conduction_band_eV": 3.52, "hole_mass_mₑ": 12, "hole_masses_by_direction_mₑ": {"at 4° from a": 4.5, "at 4° from the normal to the ab plane": "over 50", "along b": "over 50"}, "hole_density_of_states_mass_mₑ": 22, "effective_density_of_valence_states_at_300_K_per_cm3": 2.6e+21, "valence_top_at": "zone-boundary point k = (0, 1, 0)", "distance_to_the_next_valence_band_eV": 0.02}, "structure": {"cell": {"a": 7.723, "b": 7.587, "c": 6.26, "beta": 119.99}, "sites": [["Ag", "2a", 0, 0, 0], ["Ag", "4b", 0.0086, 0.2142, 0.6043], ["Hf", "2a", 0.5547, 0, 0.1056], ["F", "2a", 0.3402, 0, 0.2049], ["F", "2a", 0.6288, 0, 0.8291], ["F", "2a", 0.8664, 0, 0.2779], ["F", "4b", 0.1432, 0.2883, 0.3343], ["F", "4b", 0.364, 0.1878, 0.8619]], "relaxed_in": "r²SCAN", "starting_structure": "a calculated one from the Alexandria database"}, "ground_state": {"method": "r²SCAN", "program": "dft", "energy_above_hull_meV_per_atom": 14, "magnetic_order": "none"}, "notes_on_the_results": {"notes": ["Holes, whose edge lies at the zone-boundary point k = (0, 1, 0): 4.51 mₑ at 4° from a, 63 at 4° from the normal to the ab plane and 89 along b, with a harmonic mean of 12.1. Their density-of-states mass, with all bands and valleys, is 22.1 mₑ. At the edge's own wavevector, the next band lies 0.16 eV lower. Among the states within 0.1 eV of the edge, that vertical distance falls to about 0.02 eV."]}, "run_times": {"this_property": ["r²SCAN single point with band energies (11 atoms, 60 k-points, bands at 97 k-points): 19 s on 4 vCPUs (AMD EPYC).", "r²SCAN single point with band energies, 4 runs (11 atoms, 60 k-points): from 14 s (bands at 138 k-points) to 21 s (bands at 320 k-points) on 16 vCPUs (AMD EPYC), summing to 69 s.", "BoltzTraP2, band interpolation and Boltzmann transport (11 atoms, 6 bands, 495 irreducible k-points): 12 s on 4 vCPUs (Intel Xeon).", "Together these used 20 vCPU-minutes."]}}